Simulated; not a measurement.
{"formula": "SbO(PO4)", "space_group": "C2/c", "property": "surface energy and band edges", "of": {"face": "(1 1 -1)", "terminations": ["O, with O at 0.08 Å, O at 0.25 Å, O at 0.37 Å and P at 0.75 Å beneath it as cut", "O, with Sb at 0.76 Å beneath it as cut"]}, "method": {"name": "r²SCAN on a slab", "program": "dft"}, "notes": ["The cut breaks 8.2 Sb–O (1.91 to 2.00 Å) bonds per nm², for the two new faces together.", "The slab's two sides differ, so its energy and stress are their means, and any pair of numbers is in the order of the terminations.", "The slab is bare and stoichiometric. A learned potential (PET-OMat) chose its cut.", "The values leave out spin–orbit coupling.", "The remaining notes are on the crystal's structure and ground state.", "The gap in r²SCAN is typically 20 to 30% too narrow, by our tests."], "caution": "Some of these results are doubtful; see the notes after them.", "structure": {"cell": {"a": 6.794, "b": 8.089, "c": 7.06, "beta": 115.98}, "sites": [["Sb", "4a", 0, 0, 0], ["P", "4e", 0, 0.3323, 0.25], ["O", "4e", 0, 0.9097, 0.25], ["O", "8f", 0.0903, 0.2234, 0.1271], ["O", "8f", 0.1837, 0.4425, 0.4033]], "relaxed_in": "r²SCAN", "starting_structure": "a measured one from the Crystallography Open Database", "slab": {"atoms": 70, "thickness_A": 23.8, "surface_cell": {"a": 5.28, "b": 7.35, "gamma": 71.1}}}, "values": {"mean_surface_energy_J_per_m2": null, "ionisation_energy_eV": null, "electron_affinity_eV": null}, "ground_state": {"method": "r²SCAN", "program": "dft", "energy_above_hull_meV_per_atom": 0, "magnetic_order": "none"}, "notes_on_the_results": {"notes": ["As cut, the slab has an electric field inside, from a polar cut or from charge that passes between its sides, and it wasn't relaxed. Another termination of this face needn't have one. Such a field tilts a slab's levels, and makes its energy depend on its thickness. So its figures are unreliable, and none is given as a value.", "The remaining notes are on the crystal's structure and ground state.", "Learned potentials relaxed some other structures of this formula and put them higher, and DFT didn't calculate them, so one may still be lower."], "on_the_method": {"known_error": "None applies, since it gives no value."}}, "run_times": {"this_property": ["The learned potential PET-OMat, first guess at the structure, which DFT may not use (14 atoms): 8 s on 4 vCPUs (Intel Xeon).", "The learned potential PET-OMat, screening and relaxations of candidate slabs, 3 runs (at most 128 atoms): from 2.6 min (1 face) to 12 min (13 faces) on 16 vCPUs (AMD EPYC), summing to 18 min.", "r²SCAN relaxation in a fixed cell, 6 runs (cell with vacuum): from 32 s (42 atoms, 12 k-points, 7 steps) to 2.4 min (140 atoms, 6 k-points, 8 steps) on 16 vCPUs (Intel Xeon), summing to 8.5 min.", "r²SCAN single point, 13 runs: from 13 s (56 atoms, 4 k-points, cell with vacuum) to 5.6 min (70 atoms, 88 k-points, cell with vacuum) on 16 vCPUs, summing to 12 min.", "r²SCAN single point, 3 runs: from 19 s (14 atoms, 60 k-points) to 23 s (14 atoms, 72 k-points) on 4 vCPUs (Intel Xeon), summing to 64 s.", "r²SCAN single point with band energies, 3 runs (cell with vacuum): from 71 s (70 atoms, 12 k-points, bands at 29 k-points) to 2.6 min (140 atoms, 6 k-points, bands at 17 k-points) on 16 vCPUs (Intel Xeon), summing to 6.2 min.", "r²SCAN single point with band energies (14 atoms, 45 k-points, bands at 1 k-point): 10 s on 4 vCPUs (Intel Xeon).", "HSE06 single point with band energies (14 atoms, 45 k-points, bands at 2 k-points): 16 s on 16 vCPUs (Intel Xeon).", "HSE06 single point, 3 runs (cell with vacuum): from 46 s (42 atoms, 6 k-points) to 3.5 min (84 atoms, 4 k-points) on 16 vCPUs (Intel Xeon), summing to 5.4 min.", "Together these used 13 vCPU-hours.", "These runs were for 4 cuts of its faces together."]}}